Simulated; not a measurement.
{"formula": "Cu2CdSiSe4", "space_group": "Pmn2_1", "property": "point defect", "of": {"defect": "Al on Si's site"}, "method": {"name": "r²SCAN supercell at one k-point, searched from several starting structures in PBEsol, corrected for its size, and set against HSE06's band edges", "program": "VASP 6.6.1, with our DFT code for the band edges and the permittivity, and pydefect 0.10.1 for the correction", "known_error": "Twenty-four acceptors' levels were 0.26 eV from measured ones on average, and mostly too deep; formation energies were 0.5 eV off for Schottky and Frenkel pairs, nearly all in halides, and a like calculation of neutral oxygen vacancies was 0.8 eV off."}, "notes": ["Charges from +1 to −1 were calculated, in a supercell of 48 atoms whose images lie 9.5 Å apart. There, at one mean-value k-point, away from Γ, VASP relaxed six defect structures with PBEsol, and then, with r²SCAN, the best at each charge that the defect held. A relaxation stops, often at its first step in the second functional, once it is predicted to gain under 4 meV more in the first or 8 meV in the second, and that gain is counted. One that runs out of steps may have up to 50 meV left. The size correction (after Kumagai and Oba) uses a static permittivity of 10.0 to 11.0 by axis.", "Only the nearest neighbours are listed, so longer bonds may be left out.", "The remaining notes are on the crystal's structure and ground state.", "r²SCAN puts Cu's and Ag's filled d levels too high, so such a compound's gap is typically 0.6 to 1.1 eV too narrow, and can close."], "structure": {"cell": {"a": 8.016, "b": 6.809, "c": 6.569}, "sites": [["Cu", "4b", 0.2521, 0.1755, 0], ["Cd", "2a", 0, 0.6514, 0.0052], ["Si", "2a", 0, 0.3218, 0.5073], ["Se", "2a", 0, 0.2924, 0.1576], ["Se", "2a", 0, 0.6474, 0.6003], ["Se", "4b", 0.2277, 0.1572, 0.635]], "relaxed_in": "r²SCAN", "starting_structure": "a calculated one from the Materials Project"}, "values": {"host_band_gap_eV": 1.57, "stable_charges": [0, -1], "transition_levels": [{"charges": "0/-1", "above_valence_band_eV": 0.07, "below_conduction_band_eV": 1.5, "kind": "shallow acceptor"}], "formation_energy_with_fermi_level_at_valence_band_top_eV": {"0": 0.92, "-1": 0.99}, "formation_energy_with_fermi_level_in_mid_gap_eV": 0.21, "growth_for_these_energies": {"favours_the_defect": "most", "chemical_potentials_from_elements_at_0_K_eV": {"Al": -1.78, "Si": -0.42}, "in_equilibrium_with": ["solid Cu₃SiSe₄ from OQMD", "solid CdSe from the Materials Project", "solid CuAlSe₂ from the Materials Project"]}}, "ground_state": {"method": "r²SCAN", "program": "our DFT code", "energy_above_hull_meV_per_atom": 0, "magnetic_order": "none"}, "notes_on_the_results": {"notes": ["Aligned by the mean electrostatic potential, HSE06's valence-band top lies 0.62 eV below r²SCAN's, and its conduction-band bottom 0.15 eV above r²SCAN's, whose gap is 0.80 eV with the supercell's settings. Unless it is said below, a deep level stays put while those edges move, so its depth changes by that edge's shift.", "The level (0/−1) is shallow: no deeper state of its hole was found by a search that began in PBEsol, and a hydrogen-like model with a calculated band mass of 0.56 free-electron masses binds it by roughly 0.068 eV.", "At a charge of −1, it has 4 Se at 2.37 Å, where Si had 4 Se at 2.30 Å.", "With the Fermi level less than 0.58 eV below the conduction-band bottom its energy is below zero, so it would form until it had pushed the Fermi level back."]}, "run_times": {"this_property": ["Our DFT code, r²SCAN single point (16 atoms, 36 k-points): 22 s on 4 vCPUs (AMD EPYC).", "Our DFT code, HSE06 single point with band energies (16 atoms, 54 k-points, bands at 1 k-point): 3.5 min on 16 vCPUs (AMD EPYC).", "Our DFT code, r²SCAN single point with band energies (16 atoms, 54 k-points, bands at 4 k-points): 33 s on 4 vCPUs (AMD EPYC).", "Our DFT code, r²SCAN DFPT Γ-point phonons, permittivity and Born charges with their ground state (16 atoms, 120 k-points, further k-points of its own for the field's response): 5.0 min on 16 vCPUs (AMD EPYC).", "pydefect, finite-size charge corrections, 5 runs: 2 s each on 4 vCPUs (AMD EPYC), summing to 10 s.", "Its runs, timed or not, include those on the perfect crystal, and any on an element, but not those behind its hull of competing phases."]}}